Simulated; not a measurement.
{"formula": "Y3Co4Ge4", "space_group": "Immm", "property": "electric field gradients and quadrupole couplings", "method": {"name": "r²SCAN", "program": "dft", "known_error": "In our tests on 74 crystals, none a known magnet or with a U, 83 quadrupole couplings lay typically 10% from the measured ones, but small ones can be far off, and in four salts with nearly degenerate d orbitals Fe's Mössbauer splittings were mostly 1.6 to 3 times too large."}, "notes": ["The gradients are for atoms at rest. Vzz is the tensor's principal value of largest size. A coupling is the size of eQVzz/h, for the isotope's tabulated quadrupole moment Q (Stone, IAEA, INDC(NDS)-0833, 2021). A site's number counts its element's sites in the structure's order.", "The gradients are those of the magnetic state, whose order, uneven filling of the orbitals or slight distortion can give a site a gradient or an asymmetry that the structure's symmetry forbids. Where it makes a site's atoms differ, the largest is given. An NQR line leaves out the hyperfine field of that order, which would split it.", "The remaining notes are on the crystal's structure and ground state.", "r²SCAN puts the magnetic metals Cr, Fe and Co too low in energy beside many of their compounds, so one that has been made can seem unstable, most of all where that element is among its competing phases.", "r²SCAN can give a metal moments that are too large, or that the real one lacks, and can choose the wrong order."], "caution": "Some of these results are doubtful; see the notes after them.", "structure": {"cell": {"a": 4.149, "b": 6.665, "c": 13.596}, "sites": [["Y", "2a", 0, 0, 0], ["Y", "4j", 0.5, 0, 0.372], ["Co", "8l", 0, 0.3213, 0.326], ["Ge", "4h", 0, 0.1922, 0.5], ["Ge", "4i", 0, 0, 0.2209]], "relaxed_in": "r²SCAN", "starting_structure": "a calculated one from the Alexandria database"}, "values": {"sites": {"Y1": {"Vzz_1e21_V_per_m2": 1.48, "asymmetry": 0.04}, "Y2": {"Vzz_1e21_V_per_m2": 3.86, "asymmetry": 0.59}, "Co": {"Vzz_1e21_V_per_m2": -5.73, "asymmetry": 0.8, "Vzz_axis": "at 37° to its shortest bond (to Co)", "isotope": "59Co", "quadrupole_coupling_size_MHz": 58.2, "highest_NQR_line_MHz": 11.6}, "Ge1": {"Vzz_1e21_V_per_m2": 9.18, "asymmetry": 0.3, "isotope": "73Ge", "quadrupole_coupling_size_MHz": 43.5, "highest_NQR_line_MHz": 7.2}, "Ge2": {"Vzz_1e21_V_per_m2": -5.19, "asymmetry": 0.42, "isotope": "73Ge", "quadrupole_coupling_size_MHz": 24.6, "highest_NQR_line_MHz": 4.04}}}, "ground_state": {"method": "r²SCAN", "program": "dft", "energy_above_hull_meV_per_atom": 27, "magnetic_order": "antiferromagnetic"}, "notes_on_the_results": {"notes": ["By Löwdin's projections, Co's d orbitals hold 7.78 electrons, and dxy + dx²−y² − (dxz + dyz)/2 − dz² is −0.10, with z along the axis of Vzz. These counts move charge from anions to cations, so they compare only between sites with like neighbours, and to about 0.03 electron. A positive imbalance makes Vzz more positive, but uneven p orbitals, which aren't counted, often outweigh it.", "At Y1, Y2, Ge1 and Ge2, a coarser mesh of k-points may change the gradient by up to a quarter, or by 0.04 × 10²¹ V/m² where it is small.", "Where the asymmetry is near 1, Vzz's sign and axis say little.", "The remaining notes are on the crystal's structure and ground state.", "In its magnetic order, a distortion shifts atoms by up to 0.01 Å, which is averaged out in the structure that is given."]}, "run_times": {"this_property": ["r²SCAN single point with electric field gradients, 2 runs (22 atoms, spin-polarised): 1.9 min (240 k-points) and 3.2 min (8×8×8 k-mesh) on 16 vCPUs (Intel Xeon).", "r²SCAN single point (22 atoms, 288 k-points, spin-polarised): 2.5 min on 16 vCPUs (Intel Xeon).", "Together these used 2.0 vCPU-hours."]}}